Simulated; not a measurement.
{"formula": "Pd6CuZn5", "space_group": "Cmmm", "property": "optical response and colour of a metal", "method": {"name": "r²SCAN", "program": "dft", "known_error": "In our tests on 21 metals, its reflectance near 633 nm missed the measured one by 4 percentage points in the median, but by 19 to 28 in copper, TiN and AuAl₂, and in an earlier test by 38 in VN."}, "notes": ["The spectrum is that of independent particles, without local fields or spin–orbit coupling. The free electrons' damping isn't calculated, but taken as 0.1 eV. The transitions between bands are smeared by 0.1 eV, and their lifetimes, which would smooth peaks and dips, are left out.", "A reflectance is a flat surface's at normal incidence, and the colour is that of its mirror reflection in daylight. They and ε are means over polarisations. The film is free-standing and has that mean ε, and the sunlight is AM1.5G. The sphere is far smaller than the wavelength, and a value for a range is a mean over photon energy.", "The lowest plasmon is taken as the first energy at which ε₁ rises through zero with an ε₂ under 2, or under 5 if that zero is sharp."], "values": {"unscreened_plasma_energy_of_free_electrons_eV": 6.61, "least_unscreened_plasma_energy_over_polarisations_eV": 5.65, "polarisation_of_plasmon_and_onset": "along c", "lowest_plasmon_eV": null, "interband_onset_eV": null, "reflectance_percent": {"450 nm": 52, "550 nm": 56, "633 nm": 60, "650 nm": 61}, "permittivity_at_633_nm": {"ε1": -6.0, "ε2": 14}, "interband_ε2": {"0.5 eV": 27, "0.75 eV": 14, "1 eV": 15, "1.25 eV": 14, "1.5 eV": 14, "2 eV": 13, "3 eV": 9.2, "5 eV": 5.8}, "plasmonic_quality_−ε1/ε2_at_633_nm": 0.44, "colour_CIELAB": {"L*": 80, "a*": 2, "b*": 4, "C*": 4}, "sunlight_absorbed_by_an_opaque_piece_percent": 33, "daylight_through_a_10_nm_film_percent": 32, "width_of_hyperbolic_range_eV": 0.0, "absorption_of_a_small_sphere_in_water_um2_per_um3": {"400 to 700 nm": 23, "700 to 1350 nm": 5.3}, "mean_interband_ε2_from_800_to_2500_nm": 15}, "structure": {"cell": {"a": 4.091, "b": 12.274, "c": 6.593}, "sites": [["Pd", "4k", 0, 0, 0.2541], ["Pd", "8n", 0, 0.3328, 0.2485], ["Cu", "2b", 0.5, 0, 0], ["Zn", "2c", 0.5, 0, 0.5], ["Zn", "4i", 0, 0.1621, 0], ["Zn", "4j", 0, 0.1674, 0.5]], "relaxed_in": "r²SCAN", "starting_structure": "a calculated one from the Alexandria database"}, "ground_state": {"method": "r²SCAN", "program": "dft", "energy_above_hull_meV_per_atom": 0, "magnetic_order": "none"}, "notes_on_the_results": {"notes": ["The free electrons' plasma energy is 6.61 eV (5.6 along a, 5.9 along b and 8.1 along c). The plasmon is given for light polarised along c, where the crystal conducts best. That polarisation's ε₁ first rises through zero at 4.24 eV, but with an ε₂ of 5.3 that is too damped to count as a plasmon. That polarisation has no plasmon up to 24 eV.", "For light polarised along c, the ε₂ of the transitions between bands is already over 1 at 0.3 eV, the lowest energy that is looked at, so no onset is given.", "At 633 nm, by axis, ε is −3.7 + 16i along a, −4.1 + 16i along b and −10 + 8.6i along c. Depending on the polarisation, it reflects 55% along a, 56% along b and 70% along c, a contrast of 15 points.", "The absorption of a small sphere of it in water has no strong, clear peak between 0.5 and 5 eV, but rises to 63 μm² per μm³ by 5 eV. The sphere's plasmon needs ε₁ near −3.5 and a small ε₂.", "From 4.68 eV to 5.47 eV, ε₁ is negative for one polarisation and positive for another, and that is the widest of several such stretches. But to count as hyperbolic it has to be larger in size than ε₂ in both, and no such range is 0.05 eV wide. Within that stretch it comes nearest at 5.04 eV, where ε is 1.2 + 5.9i along a, 1.2 + 5.9i along b and −1.2 + 5.8i along c."]}, "run_times": {"this_property": ["r²SCAN single point with independent-particle optics (12 atoms, 384 k-points, 178 bands, k·p interpolation between the k-points): 3.6 min on 4 vCPUs (AMD EPYC)."]}}